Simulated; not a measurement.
{"formula": "SrCu2P2", "space_group": "I4/mmm", "property": "Bader charges", "method": {"name": "r²SCAN, with Bader's analysis of the density", "program": "our DFT code", "known_error": "In our tests on over 100 crystals, our DFT code's and VASP's mean charges of an element differed by 0.01 e in the median, and by about 0.3 e at most, in perchlorates, where our DFT code's match a calculation with all the electrons."}, "notes": ["A Bader charge is not an oxidation state: in a salt it's usually smaller, and in an alloy it also counts how the atoms share the space.", "Our own script averages the atoms' charges, and gives any maximum of the density on a bond between two like atoms of a non-metal or metalloid to those atoms.", "Electrons between the atoms, as in an electride, count as an atom's unless the density has a maximum there."], "caution": "The crystal's structure or ground state is in some doubt; see the notes after the results.", "structure": {"cell": {"a": 4.129, "c": 9.754}, "sites": [["Sr", "2a", 0, 0, 0], ["Cu", "4d", 0, 0.5, 0.25], ["P", "4e", 0, 0, 0.3775]], "relaxed_in": "r²SCAN", "starting_structure": "a calculated one from the Open Quantum Materials Database"}, "values": {"mean_charges_e": {"Sr": 1.39, "Cu": 0.18, "P": -0.88}, "mean_basin_volumes_Å3": {"Sr": 16.7, "Cu": 13.1, "P": 20.1}}, "ground_state": {"method": "r²SCAN", "program": "our DFT code", "energy_above_hull_meV_per_atom": 23, "magnetic_order": "none"}, "notes_on_the_results": {"notes": ["The remaining notes are on the crystal's structure and ground state.", "Learned potentials relaxed some other structures of this formula and put them higher, and DFT didn't calculate them, so one may still be lower."]}, "run_times": {"this_property": ["Our DFT code, r²SCAN single point with Bader charges (5 atoms, 1,125 k-points): 11 s on 4 vCPUs (AMD EPYC)."]}}